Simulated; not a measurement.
{"formula": "BaIr(PO4)2", "space_group": "C2/m", "property": "magnetic ground state among collinear orders", "method": {"name": "r²SCAN", "program": "The DFT code, and the DFT code for spin–orbit coupling, in r²SCAN's locally collinear form", "known_error": "On insulators without a U in our tests, it told rightly whether a magnet has a net moment or is an antiferromagnet in 124 of 135, missed measured ordered moments by 0.4 μB on average, and gave an order to 9 of 22 that really have none. Its competing phases and elements may have used one too. Put on one zero, their energies agreed within 0.13 meV per atom in nine of ten, but about one magnetic run in fifty ended in another state."}, "notes": ["The moments are spins alone, and a site's is that within a sphere whose radius is about 0.4 of its atom's shortest bond. That holds only a third to three quarters of a 4d or 5d ion's spin.", "A label such as O1 counts that element's sites, in the structure's order.", "The values with spin–orbit coupling rest on a further run, with no atom moved and the spins started along c. All the others leave it out.", "The magnetic orders were compared without spin–orbit coupling, which is strong on Ir, and can change which is lowest."], "caution": "Some of these results are doubtful; see the notes after them.", "structure": {"cell": {"a": 8.044, "b": 5.218, "c": 7.84, "beta": 95.53}, "sites": [["Ba", "2a", 0, 0, 0], ["Ir", "2c", 0, 0, 0.5], ["P", "4i", 0.3734, 0, 0.7016], ["O", "4i", 0.2428, 0, 0.5449], ["O", "4i", 0.3134, 0, 0.8785], ["O", "8j", 0.0158, 0.2572, 0.3115]], "relaxed_in": "r²SCAN", "starting_structure": "a calculated one, made by putting other elements into a structure from the Materials Project or the Crystallography Open Database and relaxing it with the learned potential PET-OMat"}, "values": {"magnetic_order": "antiferromagnetic", "kind_of_order_is_decided_in_this_method": false, "net_moment_μB_per_formula_unit": 0.0, "site_moments_μB": {"Ir": [0.42, -0.42], "O1": [0.06, -0.06], "O3": [0.03, -0.03, 0.0]}, "with_spin_orbit": {"sizes_of_spin_moments_μB": {"Ir": 0.1}}, "without_it_on_the_same_k_points": {"sizes_of_spin_moments_μB": {"Ir": 0.43}}, "list_of_orders_from_another_structure_or_filling": [{"order": "parallel spins", "energy_meV_per_magnetic_atom": 0}, {"order": "spins opposed in none of the Ir–Ir pairs at 4.82 Å, none at 5.21 Å and all at 7.80 Å", "energy_meV_per_magnetic_atom": 0.8}, {"order": "the ground state's order (spins opposed in half of the Ir–Ir pairs at 4.82 Å, all at 5.21 Å and all at 7.80 Å)", "energy_meV_per_magnetic_atom": 12.6}, {"order": "spins opposed in half of the Ir–Ir pairs at 4.82 Å, all at 5.21 Å and none at 7.80 Å", "energy_meV_per_magnetic_atom": 13.7}, {"order": "spins opposed in all of the Ir–Ir pairs at 4.82 Å, none at 5.21 Å and all at 7.80 Å", "energy_meV_per_magnetic_atom": 21}]}, "ground_state": {"method": "r²SCAN", "program": "The DFT code, and the DFT code for spin–orbit coupling, in r²SCAN's locally collinear form", "energy_above_hull_meV_per_atom": 32}, "notes_on_the_results": {"notes": ["The lowest orders lie so close that the rougher and the final runs rank them differently, so the kind of order isn't decided.", "By their coarse meshes of k-points, the list's energies can be several meV off.", "The runs in the list of orders had another structure, spin state or filling of the orbitals than the ground state, so their energies don't measure the coupling of its spins.", "Spins are opposed in half of the Ir–Ir pairs at 4.79 Å and in all at 5.22 Å. The spins form alternating (1 1 −1) layers, 3.9 Å apart.", "This is the lowest state found from eight collinear starts. The list's distances and energies, per Ir, are from rougher runs with fewer k-points, on the structure to which parallel spins first relaxed. With the two compared states relaxed and with the full k-points, this state lies 1.7 meV per Ir below parallel spins. The list leaves out further states, from +15.9 up.", "Parallel spins gain 12.1 meV per Ir by a distortion that changes the crystal's symmetry, to which an opposed order led, and the comparison allows for that.", "In its magnetic order, a distortion strains the crystal by up to 0.4% and shifts atoms by up to 0.03 Å, which is averaged out in the structure that is given. Before that averaging, Ir has 6 O (2 at 1.95, 2 at 1.99 and 2 at 2.03 Å).", "Without a U, the gap in r²SCAN of a compound with moments on an open d shell can be several times too narrow.", "The two runs' gaps are 0.44 eV with the coupling and 0.28 eV without it, and the gap that is given adds that change to the ground state's own. The spins' common axis was held where it started, and another may be lower in energy.", "With spin–orbit coupling, Ir's spin density can point many ways within each atom, and r²SCAN has no unique form for that. The run with it takes the locally collinear form, which follows the spin's direction at each point. The gap and Ir's spin can depend strongly on that choice, and on the code. The projected form, which is the DFT code's default and takes only the spin along one axis, tends to give narrower gaps, and the multicollinear form wider ones. None is known to be the most accurate.", "The integral of the spin density's size, whatever its direction, is 1.00 μB per formula unit with the coupling and 0.97 without it."]}}